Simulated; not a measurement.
{"formula": "TaGa2", "space_group": "I4_1/amd", "property": "optical response and colour of a metal", "method": {"name": "r²SCAN", "program": "dft", "known_error": "In our tests on 21 metals, its reflectance near 633 nm missed the measured one by 4 percentage points in the median, but by 19 to 28 in copper, TiN and AuAl₂, and in an earlier test by 38 in VN."}, "notes": ["The spectrum is that of independent particles, without local fields or spin–orbit coupling. The free electrons' damping isn't calculated, but taken as 0.1 eV. The transitions between bands are smeared by 0.1 eV, and their lifetimes, which would smooth peaks and dips, are left out.", "A reflectance is a flat surface's at normal incidence, and the colour is that of its mirror reflection in daylight. They and ε are means over polarisations. The film is free-standing and has that mean ε, and the sunlight is AM1.5G. The sphere is far smaller than the wavelength, and a value for a range is a mean over photon energy.", "The lowest plasmon is taken as the first energy at which ε₁ rises through zero with an ε₂ under 2, or under 5 if that zero is sharp. The strongest peak of energy loss can lie far higher. Over 8 eV ε₁ often grazes zero, so the plasmon can be many eV wide, and another zero could have counted. Its energy hasn't been tested against measurement."], "values": {"unscreened_plasma_energy_of_free_electrons_eV": 3.24, "least_unscreened_plasma_energy_over_polarisations_eV": 2.35, "polarisation_of_plasmon_and_onset": "across c", "lowest_plasmon_eV": 18.02, "interband_onset_eV": null, "reflectance_percent": {"450 nm": 47, "550 nm": 55, "633 nm": 57, "650 nm": 57}, "permittivity_at_633_nm": {"ε1": 3.8, "ε2": 28}, "interband_ε2": {"0.5 eV": 26, "0.75 eV": 22, "1 eV": 30, "1.25 eV": 36, "1.5 eV": 36, "2 eV": 27, "3 eV": 15, "5 eV": 14}, "colour_CIELAB": {"L*": 79, "a*": -1, "b*": 7, "C*": 7}, "sunlight_absorbed_by_an_opaque_piece_percent": 44, "daylight_through_a_10_nm_film_percent": 19, "width_of_hyperbolic_range_eV": 0.0, "absorption_of_a_small_sphere_in_water_um2_per_um3": {"400 to 700 nm": 12, "700 to 1350 nm": 3.1}, "mean_interband_ε2_from_800_to_2500_nm": 30}, "structure": {"origin_choice": 2, "cell": {"a": 3.819, "c": 26.263}, "sites": [["Ta", "8e", 0, 0.25, 0.3026], ["Ga", "8e", 0, 0.25, 0.1252], ["Ga", "8e", 0, 0.25, 0.7833]], "relaxed_in": "r²SCAN", "starting_structure": "a calculated one from the Alexandria database"}, "ground_state": {"method": "r²SCAN", "program": "dft", "energy_above_hull_meV_per_atom": 83, "magnetic_order": "none"}, "notes_on_the_results": {"notes": ["The free electrons' plasma energy is 3.24 eV (3.6 across c and 2.3 along c). The plasmon is given for light polarised across c, where the crystal conducts best. That polarisation's ε₁ first rises through zero at 0.68 eV, but with an ε₂ of 18 that is too damped to count as a plasmon. The lowest zero that is sharp, or has little loss, is the plasmon at 18.02 eV.", "Up to 8 eV, the mean ε₂ of the transitions between bands has a local peak of 42 at 1.4 eV. For light polarised across c, the ε₂ of the transitions between bands is already over 1 at 0.3 eV, the lowest energy that is looked at, so no onset is given. A clear window, in which it stays under 1 just above the plasmon, is looked for only where the plasmon lies under 5 eV.", "At 633 nm, depending on the polarisation, it reflects 58% across c and 55% along c, a contrast of 2 points by the unrounded values.", "The absorption of a small sphere of it in water has no strong, clear peak between 0.5 and 5 eV, but rises to 36 μm² per μm³ by 5 eV. The sphere's plasmon needs ε₁ near −3.5 and a small ε₂.", "From 4.54 eV to 5.50 eV, ε₁ is negative for one polarisation and positive for another, and that is the widest of several such stretches. But to count as hyperbolic it has to be larger in size than ε₂ in both, and no such range is 0.05 eV wide. Within that stretch it comes nearest at 5.36 eV, where ε is −2.6 + 14i across c and 3.0 + 16i along c.", "The remaining notes are on the crystal's structure and ground state.", "Another structure of this formula, one from Alexandria in space group Cmcm, lies 60 meV per atom below the crystal."]}, "run_times": {"this_property": ["r²SCAN single point with independent-particle optics (12 atoms, 324 k-points, 162-point k-mesh for the optics, 158 bands, k·p interpolation between the k-points): 2.1 min on 4 vCPUs (Intel Xeon)."]}}